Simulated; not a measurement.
{"formula": "Cs2Np2PuTe6", "space_group": "C2/m", "property": "band gap", "method": {"name": "HSE06, without phonons or spin–orbit coupling", "program": "dft"}, "notes": ["HSE06 exaggerates a metal's splitting of the spins, and can make a half-metal of one that really has no such gap, or no moments.", "The calculation keeps the crystal's symmetry, so it could miss a gap that needs orbitals or charges to order, or atoms to pair.", "The remaining notes are on the crystal's structure and ground state.", "A partly filled 5f shell has several states in r²SCAN, and a calculation can end in one that is up to 0.1 eV per atom above the lowest, with another gap and another ranking of the magnetic orders. In our tests, r²SCAN's volumes for metals with moments on uranium, plutonium or americium ran from 6% too small to 15% too large.", "The ground state's moments on neptunium and plutonium are the spins alone, without the orbital moments that spin–orbit coupling brings. The real moments on neptunium and plutonium, and their order, may be quite different, and in many such metals they vanish.", "DFT can miss strong correlation in the 5f bands of neptunium and plutonium, so the real states at the Fermi level may be quite different.", "r²SCAN+rVV10 can give a metal moments that are too large, or that the real one lacks, and can choose the wrong order."], "caution": "Some of these results are doubtful; see the notes after them.", "values": {"band_gap_eV": 0.0, "gap_of_one_spin_eV": 2.64}, "structure": {"cell": {"a": 7.748, "b": 13.432, "c": 9.445, "beta": 106.17}, "sites": [["Cs", "4g", 0, 0.1672, 0], ["Np", "4h", 0, 0.3326, 0.5], ["Pu", "2c", 0, 0, 0.5], ["Te", "4i", 0.2662, 0, 0.3082], ["Te", "8j", 0.2316, 0.1636, 0.6933]], "relaxed_in": "r²SCAN+rVV10", "starting_structure": "a calculated one from the Alexandria database"}, "ground_state": {"method": "r²SCAN+rVV10", "program": "dft", "energy_above_hull_meV_per_atom": 14, "band_gap_eV": 0.0, "band_gap_with_spin_orbit_eV": 0.0, "magnetic_order": "ferromagnetic"}, "notes_on_the_results": {"notes": ["The valence and conduction bands overlap, by at least 0.69 eV.", "It is a half-metal in HSE06: the minority spin has a gap of 2.64 eV, with the Fermi level about 0.5 eV above the gap's lower edge.", "In r²SCAN+rVV10 it is a half-metal too.", "The remaining notes are on the crystal's structure and ground state.", "The ground state's bands, in r²SCAN+rVV10, touch or overlap only slightly, and that functional can close a real gap.", "Spin–orbit coupling takes the ground state's density of states at the Fermi level from 0.10 to 0.33 per eV per atom."], "on_the_method": {"known_error": "In our tests HSE06 and r²SCAN disagreed on which magnets are half-metals, as on Co₂MnSi and Co₂FeSi, and we have no test of one spin's gap against measurement."}}, "run_times": {"this_property": ["HSE06 single point with band energies (11 atoms, 36 k-points, bands at 9 k-points, spin-polarised): 32 min on 32 vCPUs (Intel Xeon).", "PBEsol+U single point, 3 runs (11 atoms, 8 k-points, spin-polarised): 33 s to 1.8 min each on 4 vCPUs (Intel Xeon), summing to 3.6 min.", "PBEsol+U search for the lowest filling of the orbitals (11 atoms, 8 k-points, spin-polarised, light settings): 12 min on 4 vCPUs (Intel Xeon).", "HSE06 single point with band energies, with its SCF unconverged, 2 runs (11 atoms, 36 k-points, bands at 9 k-points, spin-polarised): 3.5 to 5.9 min each on 32 vCPUs (Intel Xeon).", "Together these used 23 vCPU-hours."]}}